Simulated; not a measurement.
{"formula": "Eu2Pt2In", "space_group": "C2/c", "property": "electric field gradients and quadrupole couplings", "method": {"name": "r²SCAN", "program": "dft", "known_error": "These runs use the DFT code's usual PAW data, as the ground state did."}, "notes": ["The gradients are for atoms at rest. Vzz is the tensor's principal value of largest size. A coupling is the size of eQVzz/h, for the isotope's tabulated quadrupole moment Q (Stone, IAEA, INDC(NDS)-0833, 2021).", "Spin–orbit coupling is left out, which can move the gradients at and beside Eu, Pt and In. In our tests it moved some heavy elements' by next to nothing, and Bi's in Bi₂Se₃ by over half.", "We haven't compared a gradient at Eu with measurement, so the known error doesn't cover it.", "We haven't compared a gradient at Pt with measurement, so the known error doesn't cover it.", "The gradients are those of the magnetic state, whose order, uneven filling of the orbitals or slight distortion can give a site a gradient or an asymmetry that the structure's symmetry forbids. Where it makes a site's atoms differ, the largest is given. An NQR line leaves out the hyperfine field of that order, which would split it.", "The remaining notes are on the crystal's structure and ground state.", "r²SCAN puts Eu's filled 4f levels too high, which narrows the gap of a compound of divalent Eu or closes it, and its volume can be 5% too small.", "r²SCAN can choose the wrong magnetic order in a metal."], "caution": "Some of these results are doubtful; see the notes after them.", "values": {"sites": {"Eu": {"Vzz_1e21_V_per_m2": 9.8, "asymmetry": 0.99, "isotope": "151Eu", "quadrupole_coupling_size_MHz": 214, "highest_NQR_line_MHz": 56.7}, "Pt": {"Vzz_1e21_V_per_m2": 28.3, "asymmetry": 0.66, "Vzz_axis": "at 90° to its shortest bond (to Pt)"}, "In": {"Vzz_1e21_V_per_m2": -6.06, "asymmetry": 0.15, "isotope": "115In", "quadrupole_coupling_size_MHz": 113, "highest_NQR_line_MHz": 18.8}}}, "structure": {"cell": {"a": 10.222, "b": 5.823, "c": 8.254, "beta": 104.33}, "sites": [["Eu", "8f", 0.1476, 0.148, 0.148], ["Pt", "8f", 0.1371, 0.3626, 0.5016], ["In", "4e", 0, 0.6507, 0.25]], "relaxed_in": "r²SCAN", "starting_structure": "a calculated one from the Materials Project"}, "ground_state": {"method": "r²SCAN", "program": "dft", "energy_above_hull_meV_per_atom": 0, "magnetic_order": "ferromagnetic"}, "notes_on_the_results": {"notes": ["By Löwdin's projections in the DFT code, Pt's d orbitals hold 9.05 electrons, and dxy + dx²−y² − (dxz + dyz)/2 − dz² is −0.10, with z along the axis of Vzz. These counts move charge from anions to cations, so they compare only between sites with like neighbours, and to about 0.03 electron. A positive imbalance makes Vzz more positive, but uneven p orbitals, which aren't counted, often outweigh it.", "The gradient at Pt is what is left of large parts that cancel.", "At Eu and In, a coarser mesh of k-points may change the gradient by up to a quarter, or by 0.04 × 10²¹ V/m² where it is small.", "Where the asymmetry is near 1, Vzz's sign and axis say little.", "The remaining notes are on the crystal's structure and ground state.", "Learned potentials relaxed some other structures of this formula and put them higher, and DFT didn't calculate them, so one may still be lower.", "Spin–orbit coupling takes the ground state's density of states at the Fermi level from 0.65 to 1.02 per eV per atom. So large a change may come from a sharp peak, and is then unreliable."]}, "run_times": {"this_property": ["r²SCAN single point with electric field gradients (10 atoms, 1,764 k-points, spin-polarised): 3.2 min on 16 vCPUs (Intel Xeon).", "r²SCAN single point with electric field gradients on a coarser k-mesh as a check (10 atoms, 810 k-points, spin-polarised): 1.8 min on 16 vCPUs (Intel Xeon).", "r²SCAN single point (10 atoms, 400 k-points, spin-polarised): 2.0 min on 16 vCPUs (AMD EPYC).", "Together these used 1.9 vCPU-hours."]}}